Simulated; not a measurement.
{"formula": "Ca2BiS", "space_group": "R-3m", "property": "electric field gradients and quadrupole couplings", "method": {"name": "r²SCAN+rVV10", "program": "dft", "known_error": "In our tests on 74 crystals, 83 quadrupole couplings of various elements lay typically 10% from the measured ones, and within 25% four times in five, though small ones can be far off."}, "notes": ["The gradients are for atoms at rest. Vzz is the tensor's principal value of largest size. A coupling is the size of eQVzz/h, for the isotope's tabulated quadrupole moment Q (Stone, IAEA, INDC(NDS)-0833, 2021, and for Bi arXiv:2503.19488). The gradients are calculated with harder PAW data than usual, which can change the gradients at elements other than Bi by about a tenth.", "Spin–orbit coupling is left out, which can move the gradients at and beside Bi. In our tests it moved some heavy elements' by next to nothing, and Bi's in Bi₂Se₃ by over half."], "caution": "Some of these results are doubtful; see the notes after them.", "values": {"sites": {"Ca": {"Vzz_1e21_V_per_m2": -0.72, "asymmetry": 0.0, "isotope": "43Ca", "quadrupole_coupling_size_MHz": 0.711, "highest_NQR_line_MHz": 0.152}, "Bi": {"Vzz_1e21_V_per_m2": -65.3, "asymmetry": 0.0, "Vzz_axis": "along c", "isotope": "209Bi", "quadrupole_coupling_size_MHz": 666, "highest_NQR_line_MHz": 111}, "S": {"Vzz_1e21_V_per_m2": -0.31, "asymmetry": 0.0, "isotope": "33S", "quadrupole_coupling_size_MHz": 0.525, "highest_NQR_line_MHz": 0.262}}}, "structure": {"cell": {"a": 4.055, "c": 23.121}, "sites": [["Ca", "6c", 0, 0, 0.2365], ["Bi", "3a", 0, 0, 0], ["S", "3b", 0, 0, 0.5]], "relaxed_in": "r²SCAN+rVV10", "starting_structure": "a calculated one from the Alexandria database"}, "ground_state": {"method": "r²SCAN+rVV10", "program": "dft", "energy_above_hull_meV_per_atom": 88, "magnetic_order": "none"}, "notes_on_the_results": {"notes": ["By Löwdin's projections, Bi's p orbital along the axis of Vzz holds 1.48 electrons, and the two across it 1.19 each on average. These counts move charge from anions to cations, so they compare only between sites with like neighbours, and to about 0.03 electron. In our tests such counts followed large changes of a gradient, but not always those of about 10%.", "At Ca and S, a coarser mesh of k-points may change the gradient by up to a quarter, or by 0.04 × 10²¹ V/m² where it is small."]}, "run_times": {"this_property": ["r²SCAN+rVV10 single point with electric field gradients, 2 runs (4 atoms, 800 eV cutoff): 17 s (4,000 k-points) and 33 s (10,800 k-points) on 16 vCPUs (AMD EPYC).", "r²SCAN+rVV10 single point (4 atoms, 2,048 k-points): 21 s on 4 vCPUs (AMD EPYC).", "Together these used 15 vCPU-minutes."]}}